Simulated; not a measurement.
{"formula": "Cs3TiCl7", "space_group": "P4/mbm", "property": "effective masses", "method": {"name": "r²SCAN+rVV10 without spin–orbit coupling or phonons, as the bare bands' conductivity masses, averaged over each edge's carriers at 300 K", "program": "The DFT code and BoltzTraP2 26.3.1"}, "notes": ["A carrier's mass is the harmonic mean over directions.", "The distance to the next band is the least at one k-point, among the states within 0.1 eV of the edge.", "Spin–orbit coupling splits a degenerate valence top, and can make the holes' density-of-states mass lighter.", "The remaining notes are on the crystal's structure and ground state.", "The gap of a halide in r²SCAN+rVV10 is typically 25 to 35% too narrow, by our tests."], "caution": "Some of these results are doubtful; see the notes after them.", "structure": {"cell": {"a": 9.866, "c": 7.158}, "sites": [["Cs", "2a", 0, 0, 0], ["Cs", "4h", 0.178, 0.678, 0.5], ["Ti", "2d", 0, 0.5, 0], ["Cl", "2b", 0, 0, 0.5], ["Cl", "4g", 0.1675, 0.6675, 0], ["Cl", "8k", 0.3817, 0.8817, 0.2326]], "relaxed_in": "r²SCAN+rVV10", "starting_structure": "a calculated one from the Alexandria database"}, "values": {"electron_mass_mₑ": 11, "electron_masses_by_direction_mₑ": {"in the ab plane": 22, "along c": 5.8}, "electron_density_of_states_mass_mₑ": 14, "effective_density_of_conduction_states_at_300_K_per_cm3": 1.3e+21, "conduction_bottom_at": "Γ", "distance_to_the_next_conduction_band_eV": 0.0, "hole_mass_mₑ": 4.3, "hole_masses_by_direction_mₑ": {"in the ab plane": 5.3, "along c": 3.1}, "hole_density_of_states_mass_mₑ": 17, "effective_density_of_valence_states_at_300_K_per_cm3": 1.8e+21, "valence_top_at": "Γ", "distance_to_the_next_valence_band_eV": 0.0}, "ground_state": {"method": "r²SCAN+rVV10", "program": "dft", "energy_above_hull_meV_per_atom": 32, "magnetic_order": "none"}, "notes_on_the_results": {"notes": ["Two bands meet at the valence top, to within 5 meV.", "A check of the slopes at some points suggests that the interpolation makes the electrons about 8% too heavy."], "on_the_method": {"known_error": "We have no test on bands as narrow as its electrons' and holes', whose masses depend strongly on the functional, and whose real carriers often hop as small polarons."}}, "run_times": {"this_property": ["r²SCAN+rVV10 single point with band energies, 6 runs (22 atoms, 16 k-points): from 10 s (bands at 10 k-points) to 86 s (bands at 320 k-points) on 16 vCPUs (Intel Xeon), summing to 4.6 min.", "r²SCAN+rVV10 single point with band energies (22 atoms, 16 k-points, bands at 1 k-point): 25 s on 4 vCPUs (Intel Xeon).", "BoltzTraP2, band interpolation and Boltzmann transport (22 atoms, 14 bands, 334 irreducible k-points): 5 s on 4 vCPUs (Intel Xeon).", "Together these used 76 vCPU-minutes."]}}